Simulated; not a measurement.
{"material": "amorphous Y₀.₈La₀.₂O₁.₅ on GaN", "family": "amorphous insulators on GaN and silicon carbide", "design": {"channel": "GaN", "host": "Y", "guest": "La", "share": 0.2, "nitrogen": 0}, "what": "one periodic stack of amorphous Y₀.₈La₀.₂O₁.₅ and GaN(0001), with two interfaces", "formula": "Ga120La8Y32H18N120O69", "method": "Quenched from the melt with the learned potential PET-MAD, and partly relaxed in r²SCAN with the channel's inner planes held. The barriers use this stack's line-up, HSE06 edges for the channel, and dielectric-dependent PBE0 edges for the vibrating glass. The channel is two mirrored halves, whose backs are capped with hydrogen and face each other across a gap.", "check_against_measurements": {"summary": "Barriers for holes were compared with 18 photoemission values from three groups, mostly of simple oxides on GaN. A change of insulator within one group's values was 0.63 eV off, against 1.03 eV for predicting no change, but among the metal oxides alone it was hardly better than predicting no change. Barriers for electrons failed the same check (1.6 eV off, no better than no change), and oxynitrides, the interface's own dipole and the other properties are unchecked.", "properties": {"barrier for holes": {"bar": "missed, with an error in a change of 0.63 eV, where 0.5 was allowed and predicting no change gives 1.03", "least_change_taken_as_resolved": "0.65 eV"}}, "failed": {"barrier for electrons": "an error in a change of 1.63 eV, against a bar of 0.50 and 1.60 for predicting no change"}}, "known_limit": "Against 12 measured cases on GaN and SiC, ten of this method's conduction edges were within about 0.8 eV, as often high as low. MgO's was about 3 eV too low, and that of an oxide of Al and Ti 1.5 eV too high. So a change in the barrier for electrons between insulators was no better than predicting none.", "caveats": ["By our own rule, a cell is partly crystallised if its cations' strongest Bragg peak is over half a perfect crystal's. Glassy ones have 0.15 to 0.4 of it, and some lie between.", "The hybrid's gaps of these glasses can miss those of real films by about 2 eV either way. Silica's is 9.9 eV against a measured 8.9 (Afanas'ev and Stesmans, 2000), and MgO's barriers on GaN are 2.3 eV for holes and 0.1 for electrons, against a measured 1.2 and 2.8 (Supardan and colleagues, 2019)."], "quench_ps": 13.8, "partly_crystallised": false, "strongest_bragg_peak_of_the_cations": 0.297, "barriers_ev": {"electrons": 1.493, "holes": 0.772}, "r2scan_gap_at_one_k_point_ev": 2.412, "largest_force_left_ev_angstrom": 0.073, "structure_from_learned_potential": {"lattice_angstrom": [[9.567, 5.524, 0.0], [-9.567, 5.524, 0.0], [0.0, 0.0, 47.495]], "sites_fractional": [["Ga", 0.9992, 0.5048, 0.5936], ["Ga", 0.1685, 0.8346, 0.5934], ["Ga", 0.9946, 0.9996, 0.5916], ["Ga", 0.175, 0.3323, 0.5946], ["Ga", 0.3216, 0.6615, 0.5904], ["Ga", 0.3294, 0.1559, 0.5919], ["Ga", 0.5014, 0.5116, 0.589], ["Ga", 0.6705, 0.8386, 0.589], ["Ga", 0.5028, 0.9937, 0.5922], ["Ga", 0.659, 0.3255, 0.592], ["Ga", 0.8349, 0.6643, 0.5798], ["Ga", 0.8389, 0.1749, 0.5905], ["N", 0.1595, 0.6681, 0.5773], ["N", 0.3357, 0.9951, 0.5777], ["N", 0.1654, 0.1619, 0.5782], ["N", 0.3305, 0.4998, 0.5769], ["N", 0.4963, 0.825, 0.577], ["N", 0.495, 0.334, 0.579], ["N", 0.6709, 0.6715, 0.5749], ["N", 0.8348, 0.0064, 0.5764], ["N", 0.6663, 0.1651, 0.5775], ["N", 0.8276, 0.4922, 0.5771], ["N", 0.0018, 0.8349, 0.5774], ["N", 0.0099, 0.3422, 0.5791], ["Ga", 0.1654, 0.667, 0.5365], ["Ga", 0.3341, 0.9993, 0.5367], ["Ga", 0.1671, 0.1672, 0.537], ["Ga", 0.3315, 0.4995, 0.5362], ["Ga", 0.4987, 0.8323, 0.5362], ["Ga", 0.4989, 0.3327, 0.5369], ["Ga", 0.6646, 0.6673, 0.534], ["Ga", 0.8341, 0.0015, 0.5358], ["Ga", 0.6663, 0.1655, 0.5365], ["Ga", 0.833, 0.4952, 0.5352], ["Ga", 0.0043, 0.8374, 0.5354], ["Ga", 0.0028, 0.3352, 0.5374], ["N", 0.0, 0.5, 0.5226], ["N", 0.1667, 0.8333, 0.5226], ["N", 0.0, 0.0, 0.5226], ["N", 0.1667, 0.3333, 0.5226], ["N", 0.3333, 0.6667, 0.5226], ["N", 0.3333, 0.1667, 0.5226], ["N", 0.5, 0.5, 0.5226], ["N", 0.6667, 0.8333, 0.5226], ["N", 0.5, 0.0, 0.5226], ["N", 0.6667, 0.3333, 0.5226], ["N", 0.8333, 0.6667, 0.5226], ["N", 0.8333, 0.1667, 0.5226], ["Ga", 0.0, 0.5, 0.4814], ["Ga", 0.1667, 0.8333, 0.4814], ["Ga", 0.0, 0.0, 0.4814], ["Ga", 0.1667, 0.3333, 0.4814], ["Ga", 0.3333, 0.6667, 0.4814], ["Ga", 0.3333, 0.1667, 0.4814], ["Ga", 0.5, 0.5, 0.4814], ["Ga", 0.6667, 0.8333, 0.4814], ["Ga", 0.5, 0.0, 0.4814], ["Ga", 0.6667, 0.3333, 0.4814], ["Ga", 0.8333, 0.6667, 0.4814], ["Ga", 0.8333, 0.1667, 0.4814], ["N", 0.1667, 0.6667, 0.4679], ["N", 0.3333, 1.0, 0.4679], ["N", 0.1667, 0.1667, 0.4679], ["N", 0.3333, 0.5, 0.4679], ["N", 0.5, 0.8333, 0.4679], ["N", 0.5, 0.3333, 0.4679], ["N", 0.6667, 0.6667, 0.4679], ["N", 0.8333, 1.0, 0.4679], ["N", 0.6667, 0.1667, 0.4679], ["N", 0.8333, 0.5, 0.4679], ["N", 0.0, 0.8333, 0.4679], ["N", 1.0, 0.3333, 0.4679], ["Ga", 0.1667, 0.6667, 0.4267], ["Ga", 0.3333, 1.0, 0.4267], ["Ga", 0.1667, 0.1667, 0.4267], ["Ga", 0.3333, 0.5, 0.4267], ["Ga", 0.5, 0.8333, 0.4267], ["Ga", 0.5, 0.3333, 0.4267], ["Ga", 0.6667, 0.6667, 0.4267], ["Ga", 0.8333, 1.0, 0.4267], ["Ga", 0.6667, 0.1667, 0.4267], ["Ga", 0.8333, 0.5, 0.4267], ["Ga", 0.0, 0.8333, 0.4267], ["Ga", 1.0, 0.3333, 0.4267], ["N", 0.0, 0.5, 0.4132], ["N", 0.1667, 0.8333, 0.4132], ["N", 0.0, 0.0, 0.4132], ["N", 0.1667, 0.3333, 0.4132], ["N", 0.3333, 0.6667, 0.4132], ["N", 0.3333, 0.1667, 0.4132], ["N", 0.5, 0.5, 0.4132], ["N", 0.6667, 0.8333, 0.4132], ["N", 0.5, 0.0, 0.4132], ["N", 0.6667, 0.3333, 0.4132], ["N", 0.8333, 0.6667, 0.4132], ["N", 0.8333, 0.1667, 0.4132], ["Ga", 0.0, 0.5, 0.372], ["Ga", 0.1667, 0.8333, 0.372], ["Ga", 0.0, 0.0, 0.372], ["Ga", 0.1667, 0.3333, 0.372], ["Ga", 0.3333, 0.6667, 0.372], ["Ga", 0.3333, 0.1667, 0.372], ["Ga", 0.5, 0.5, 0.372], ["Ga", 0.6667, 0.8333, 0.372], ["Ga", 0.5, 0.0, 0.372], ["Ga", 0.6667, 0.3333, 0.372], ["Ga", 0.8333, 0.6667, 0.372], ["Ga", 0.8333, 0.1667, 0.372], ["N", 0.1667, 0.6667, 0.3585], ["N", 0.3333, 1.0, 0.3585], ["N", 0.1667, 0.1667, 0.3585], ["N", 0.3333, 0.5, 0.3585], ["N", 0.5, 0.8333, 0.3585], ["N", 0.5, 0.3333, 0.3585], ["N", 0.6667, 0.6667, 0.3585], ["N", 0.8333, 1.0, 0.3585], ["N", 0.6667, 0.1667, 0.3585], ["N", 0.8333, 0.5, 0.3585], ["N", 0.0, 0.8333, 0.3585], ["N", 1.0, 0.3333, 0.3585], ["H", 0.3333, 1.0, 0.3371], ["H", 0.1667, 0.1667, 0.3371], ["H", 0.3333, 0.5, 0.3371], ["H", 0.5, 0.8333, 0.3371], ["H", 0.6667, 0.6667, 0.3371], ["H", 0.6667, 0.1667, 0.3371], ["H", 0.8333, 0.5, 0.3371], ["H", 0.0, 0.8333, 0.3371], ["H", 1.0, 0.3333, 0.3371], ["Ga", 0.0002, 0.499, 0.9992], ["Ga", 0.1657, 0.8329, 0.9988], ["Ga", 0.0038, 0.0064, 0.9981], ["Ga", 0.1655, 0.3346, 0.9985], ["Ga", 0.3423, 0.6644, 0.0], ["Ga", 0.3316, 0.1664, 0.9989], ["Ga", 0.5099, 0.4948, 0.0011], ["Ga", 0.6701, 0.8308, 0.9986], ["Ga", 0.4991, 0.0005, 0.0004], ["Ga", 0.6653, 0.3291, 0.01], ["Ga", 0.8383, 0.6734, 0.0011], ["Ga", 0.8334, 0.1638, 0.999], ["N", 0.1702, 0.666, 0.012], ["N", 0.3315, 0.9993, 0.0131], ["N", 0.1682, 0.1702, 0.0131], ["N", 0.339, 0.4958, 0.0129], ["N", 0.5042, 0.8351, 0.013], ["N", 0.4968, 0.3254, 0.0156], ["N", 0.6697, 0.667, 0.0143], ["N", 0.8344, 0.9988, 0.0128], ["N", 0.668, 0.1634, 0.0147], ["N", 0.8333, 0.4999, 0.0137], ["N", 0.005, 0.8396, 0.0135], ["N", 0.998, 0.3328, 0.0133], ["Ga", 0.1677, 0.6672, 0.0539], ["Ga", 0.3327, 0.0, 0.0542], ["Ga", 0.1664, 0.167, 0.0541], ["Ga", 0.3333, 0.4988, 0.0542], ["Ga", 0.501, 0.8332, 0.0543], ["Ga", 0.4968, 0.3321, 0.0564], ["Ga", 0.6671, 0.6675, 0.0549], ["Ga", 0.8338, 0.9994, 0.0539], ["Ga", 0.6671, 0.1634, 0.056], ["Ga", 0.836, 0.5025, 0.0557], ["Ga", 0.0018, 0.8357, 0.0544], ["Ga", 0.9999, 0.333, 0.0542], ["N", 0.0, 0.5, 0.0682], ["N", 0.1667, 0.8333, 0.0682], ["N", 0.0, 0.0, 0.0682], ["N", 0.1667, 0.3333, 0.0682], ["N", 0.3333, 0.6667, 0.0682], ["N", 0.3333, 0.1667, 0.0682], ["N", 0.5, 0.5, 0.0682], ["N", 0.6667, 0.8333, 0.0682], ["N", 0.5, 0.0, 0.0682], ["N", 0.6667, 0.3333, 0.0682], ["N", 0.8333, 0.6667, 0.0682], ["N", 0.8333, 0.1667, 0.0682], ["Ga", 0.0, 0.5, 0.1094], ["Ga", 0.1667, 0.8333, 0.1094], ["Ga", 0.0, 0.0, 0.1094], ["Ga", 0.1667, 0.3333, 0.1094], ["Ga", 0.3333, 0.6667, 0.1094], ["Ga", 0.3333, 0.1667, 0.1094], ["Ga", 0.5, 0.5, 0.1094], ["Ga", 0.6667, 0.8333, 0.1094], ["Ga", 0.5, 0.0, 0.1094], ["Ga", 0.6667, 0.3333, 0.1094], ["Ga", 0.8333, 0.6667, 0.1094], ["Ga", 0.8333, 0.1667, 0.1094], ["N", 0.1667, 0.6667, 0.1228], ["N", 0.3333, 1.0, 0.1228], ["N", 0.1667, 0.1667, 0.1228], ["N", 0.3333, 0.5, 0.1228], ["N", 0.5, 0.8333, 0.1228], ["N", 0.5, 0.3333, 0.1228], ["N", 0.6667, 0.6667, 0.1228], ["N", 0.8333, 1.0, 0.1228], ["N", 0.6667, 0.1667, 0.1228], ["N", 0.8333, 0.5, 0.1228], ["N", 0.0, 0.8333, 0.1228], ["N", 1.0, 0.3333, 0.1228], ["Ga", 0.1667, 0.6667, 0.1641], ["Ga", 0.3333, 1.0, 0.1641], ["Ga", 0.1667, 0.1667, 0.1641], ["Ga", 0.3333, 0.5, 0.1641], ["Ga", 0.5, 0.8333, 0.1641], ["Ga", 0.5, 0.3333, 0.1641], ["Ga", 0.6667, 0.6667, 0.1641], ["Ga", 0.8333, 1.0, 0.1641], ["Ga", 0.6667, 0.1667, 0.1641], ["Ga", 0.8333, 0.5, 0.1641], ["Ga", 0.0, 0.8333, 0.1641], ["Ga", 1.0, 0.3333, 0.1641], ["N", 0.0, 0.5, 0.1775], ["N", 0.1667, 0.8333, 0.1775], ["N", 0.0, 0.0, 0.1775], ["N", 0.1667, 0.3333, 0.1775], ["N", 0.3333, 0.6667, 0.1775], ["N", 0.3333, 0.1667, 0.1775], ["N", 0.5, 0.5, 0.1775], ["N", 0.6667, 0.8333, 0.1775], ["N", 0.5, 0.0, 0.1775], ["N", 0.6667, 0.3333, 0.1775], ["N", 0.8333, 0.6667, 0.1775], ["N", 0.8333, 0.1667, 0.1775], ["Ga", 0.0, 0.5, 0.2187], ["Ga", 0.1667, 0.8333, 0.2187], ["Ga", 0.0, 0.0, 0.2187], ["Ga", 0.1667, 0.3333, 0.2187], ["Ga", 0.3333, 0.6667, 0.2187], ["Ga", 0.3333, 0.1667, 0.2187], ["Ga", 0.5, 0.5, 0.2187], ["Ga", 0.6667, 0.8333, 0.2187], ["Ga", 0.5, 0.0, 0.2187], ["Ga", 0.6667, 0.3333, 0.2187], ["Ga", 0.8333, 0.6667, 0.2187], ["Ga", 0.8333, 0.1667, 0.2187], ["N", 0.1667, 0.6667, 0.2322], ["N", 0.3333, 1.0, 0.2322], ["N", 0.1667, 0.1667, 0.2322], ["N", 0.3333, 0.5, 0.2322], ["N", 0.5, 0.8333, 0.2322], ["N", 0.5, 0.3333, 0.2322], ["N", 0.6667, 0.6667, 0.2322], ["N", 0.8333, 1.0, 0.2322], ["N", 0.6667, 0.1667, 0.2322], ["N", 0.8333, 0.5, 0.2322], ["N", 0.0, 0.8333, 0.2322], ["N", 1.0, 0.3333, 0.2322], ["H", 0.3333, 1.0, 0.2537], ["H", 0.1667, 0.1667, 0.2537], ["H", 0.3333, 0.5, 0.2537], ["H", 0.5, 0.8333, 0.2537], ["H", 0.6667, 0.6667, 0.2537], ["H", 0.6667, 0.1667, 0.2537], ["H", 0.8333, 0.5, 0.2537], ["H", 0.0, 0.8333, 0.2537], ["H", 1.0, 0.3333, 0.2537], ["O", 0.5973, 0.5385, 0.8465], ["O", 0.3164, 0.8774, 0.8488], ["Y", 0.1877, 0.3667, 0.6746], ["O", 0.3646, 0.8477, 0.9143], ["Y", 0.2745, 0.167, 0.7247], ["O", 0.1027, 0.4885, 0.7882], ["O", 0.5623, 0.4758, 0.9649], ["O", 0.7113, 0.1378, 0.6806], ["O", 0.4179, 0.8421, 0.6796], ["O", 0.6377, 0.0418, 0.879], ["O", 0.1781, 0.0172, 0.9073], ["Y", 0.4831, 0.0505, 0.6659], ["O", 0.6542, 0.4975, 0.6729], ["O", 0.8977, 0.8864, 0.8788], ["Y", 0.6892, 0.7033, 0.877], ["Y", 0.2012, 0.4263, 0.8779], ["O", 0.692, 0.801, 0.6828], ["Y", 0.2787, 0.2064, 0.8001], ["O", 0.1578, 0.8411, 0.6321], ["Y", 0.7673, 0.5488, 0.8242], ["O", 0.9779, 0.8071, 0.6783], ["O", 0.7783, 0.9764, 0.7374], ["La", 0.9317, 0.2205, 0.7227], ["O", 0.3411, 0.1328, 0.6308], ["O", 0.7132, 0.4198, 0.786], ["O", 0.6399, 0.3094, 0.6309], ["Y", 0.52, 0.825, 0.7184], ["O", 0.6344, 0.8283, 0.8465], ["O", 0.3134, 0.7267, 0.7392], ["Y", 0.7471, 0.4804, 0.9435], ["O", 0.8444, 0.716, 0.7442], ["La", 0.8397, 0.0521, 0.8588], ["Y", 0.2012, 0.6653, 0.939], ["Y", 0.9881, 0.8581, 0.7796], ["O", 0.3883, 0.445, 0.7913], ["O", 0.9887, 0.5025, 0.9603], ["Y", 0.699, 0.015, 0.7777], ["Y", 0.2846, 0.5351, 0.7597], ["O", 0.3378, 0.6107, 0.851], ["Y", 0.9184, 0.4681, 0.8744], ["O", 0.2999, 0.0381, 0.6914], ["Y", 0.1872, 0.6527, 0.8222], ["O", 0.5187, 0.6367, 0.74], ["O", 0.8055, 0.2316, 0.7623], ["Y", 0.5872, 0.2254, 0.7599], ["O", 0.0152, 0.0256, 0.9593], ["O", 0.3464, 0.3051, 0.6843], ["O", 0.2833, 0.6469, 0.6288], ["La", 0.5404, 0.1386, 0.8424], ["O", 0.9708, 0.5311, 0.6313], ["O", 0.563, 0.7545, 0.9045], ["O", 0.1367, 0.796, 0.7941], ["Y", 0.8972, 0.3388, 0.8044], ["Y", 0.6512, 0.5635, 0.7623], ["La", 0.6308, 0.9669, 0.9334], ["O", 0.3507, 0.1191, 0.7669], ["O", 0.8623, 0.2015, 0.6289], ["Y", 0.5014, 0.5938, 0.9371], ["O", 0.3321, 0.1763, 0.9603], ["O", 0.3611, 0.6535, 0.9614], ["O", 0.8031, 0.3651, 0.9133], ["Y", 0.9596, 0.32, 0.9343], ["O", 0.5377, 0.0011, 0.7448], ["O", 0.6681, 0.8129, 0.9599], ["Y", 0.8259, 0.3388, 0.6558], ["O", 0.3458, 0.1587, 0.8381], ["Y", 0.1447, 0.0127, 0.6579], ["O", 0.6931, 0.8382, 0.6272], ["Y", 0.5113, 0.5067, 0.703], ["O", 0.8314, 0.1234, 0.8147], ["O", 0.5325, 0.5565, 0.6267], ["O", 0.0391, 0.4143, 0.8462], ["Y", 0.194, 0.2144, 0.9315], ["La", 0.7906, 0.6973, 0.6489], ["Y", 0.3424, 0.8852, 0.7709], ["O", 0.0747, 0.0247, 0.8139], ["O", 0.871, 0.6787, 0.9635], ["La", 0.154, 0.6841, 0.6638], ["O", 0.5237, 0.3609, 0.7352], ["La", 0.9463, 0.8498, 0.9296], ["O", 0.0706, 0.0049, 0.7438], ["Y", 0.5024, 0.6378, 0.8192], ["O", 0.3882, 0.7329, 0.7955], ["O", 0.1713, 0.8334, 0.959], ["Y", 0.4525, 0.8207, 0.8731], ["Y", 0.4861, 0.7327, 0.6489], ["O", 0.0311, 0.2239, 0.8999], ["O", 0.1082, 0.5216, 0.9035], ["O", 0.1409, 0.3356, 0.9603], ["Y", 0.8159, 0.0244, 0.6553], ["O", 0.339, 0.42, 0.9109], ["O", 0.7594, 0.3531, 0.8412], ["Y", 0.8917, 0.8794, 0.7145], ["O", 0.8078, 0.1539, 0.9607], ["O", 0.0108, 0.4075, 0.6844], ["La", 0.1398, 0.9369, 0.8536], ["O", 0.0018, 0.1028, 0.6855], ["O", 0.2257, 0.3256, 0.6313], ["Y", 0.4652, 0.3521, 0.6445], ["O", 0.971, 0.9799, 0.6299], ["O", 0.9737, 0.6569, 0.8487], ["O", 0.5484, 0.0764, 0.798], ["O", 0.5043, 0.0244, 0.9622], ["O", 0.3752, 0.57, 0.6818], ["O", 0.5203, 0.9624, 0.6292], ["Y", 0.3316, 0.0072, 0.9356], ["O", 0.7234, 0.6118, 0.9146], ["O", 0.7424, 0.7054, 0.7988], ["O", 0.1819, 0.336, 0.7296]]}, "structure_after_r2scan": {"lattice_angstrom": [[9.567, 5.524, 0.0], [-9.567, 5.524, 0.0], [0.0, 0.0, 47.495]], "sites_fractional": [["Ga", 0.9984, 0.506, 0.5935], ["Ga", 0.1686, 0.836, 0.5934], ["Ga", 0.9944, 0.0007, 0.5916], ["Ga", 0.1744, 0.3332, 0.5948], ["Ga", 0.3205, 0.6615, 0.5906], ["Ga", 0.3289, 0.157, 0.5919], ["Ga", 0.501, 0.5124, 0.5892], ["Ga", 0.6704, 0.8395, 0.5892], ["Ga", 0.5026, 0.9943, 0.5922], ["Ga", 0.6574, 0.3251, 0.592], ["Ga", 0.8352, 0.6647, 0.5801], ["Ga", 0.8385, 0.1763, 0.5905], ["N", 0.1593, 0.6691, 0.5773], ["N", 0.336, 0.9965, 0.5777], ["N", 0.1652, 0.1633, 0.5783], ["N", 0.3301, 0.5005, 0.577], ["N", 0.4959, 0.8254, 0.5771], ["N", 0.4945, 0.3349, 0.5789], ["N", 0.6712, 0.6725, 0.5752], ["N", 0.8344, 0.0075, 0.5765], ["N", 0.6657, 0.1654, 0.5774], ["N", 0.8264, 0.492, 0.577], ["N", 0.0019, 0.8358, 0.5774], ["N", 0.0097, 0.3434, 0.5791], ["Ga", 0.1655, 0.6672, 0.5366], ["Ga", 0.3342, 0.9995, 0.5368], ["Ga", 0.167, 0.1674, 0.5371], ["Ga", 0.3313, 0.4995, 0.5364], ["Ga", 0.4985, 0.8322, 0.5364], ["Ga", 0.4988, 0.3328, 0.537], ["Ga", 0.6648, 0.6675, 0.5343], ["Ga", 0.834, 0.0018, 0.5359], ["Ga", 0.6662, 0.1656, 0.5365], ["Ga", 0.8327, 0.4952, 0.5353], ["Ga", 0.0042, 0.8375, 0.5355], ["Ga", 0.003, 0.3354, 0.5375], ["N", 0.0, 0.5, 0.5226], ["N", 0.1667, 0.8333, 0.5226], ["N", 0.0, 0.0, 0.5226], ["N", 0.1667, 0.3333, 0.5226], ["N", 0.3333, 0.6667, 0.5226], ["N", 0.3333, 0.1667, 0.5226], ["N", 0.5, 0.5, 0.5226], ["N", 0.6667, 0.8333, 0.5226], ["N", 0.5, 0.0, 0.5226], ["N", 0.6667, 0.3333, 0.5226], ["N", 0.8333, 0.6667, 0.5226], ["N", 0.8333, 0.1667, 0.5226], ["Ga", 0.0, 0.5, 0.4814], ["Ga", 0.1667, 0.8333, 0.4814], ["Ga", 0.0, 0.0, 0.4814], ["Ga", 0.1667, 0.3333, 0.4814], ["Ga", 0.3333, 0.6667, 0.4814], ["Ga", 0.3333, 0.1667, 0.4814], ["Ga", 0.5, 0.5, 0.4814], ["Ga", 0.6667, 0.8333, 0.4814], ["Ga", 0.5, 0.0, 0.4814], ["Ga", 0.6667, 0.3333, 0.4814], ["Ga", 0.8333, 0.6667, 0.4814], ["Ga", 0.8333, 0.1667, 0.4814], ["N", 0.1667, 0.6667, 0.4679], ["N", 0.3333, 1.0, 0.4679], ["N", 0.1667, 0.1667, 0.4679], ["N", 0.3333, 0.5, 0.4679], ["N", 0.5, 0.8333, 0.4679], ["N", 0.5, 0.3333, 0.4679], ["N", 0.6667, 0.6667, 0.4679], ["N", 0.8333, 1.0, 0.4679], ["N", 0.6667, 0.1667, 0.4679], ["N", 0.8333, 0.5, 0.4679], ["N", 0.0, 0.8333, 0.4679], ["N", 1.0, 0.3333, 0.4679], ["Ga", 0.1667, 0.6667, 0.4267], ["Ga", 0.3333, 1.0, 0.4267], ["Ga", 0.1667, 0.1667, 0.4267], ["Ga", 0.3333, 0.5, 0.4267], ["Ga", 0.5, 0.8333, 0.4267], ["Ga", 0.5, 0.3333, 0.4267], ["Ga", 0.6667, 0.6667, 0.4267], ["Ga", 0.8333, 1.0, 0.4267], ["Ga", 0.6667, 0.1667, 0.4267], ["Ga", 0.8333, 0.5, 0.4267], ["Ga", 0.0, 0.8333, 0.4267], ["Ga", 1.0, 0.3333, 0.4267], ["N", 0.0, 0.5, 0.4132], ["N", 0.1667, 0.8333, 0.4132], ["N", 0.0, 0.0, 0.4132], ["N", 0.1667, 0.3333, 0.4132], ["N", 0.3333, 0.6667, 0.4132], ["N", 0.3333, 0.1667, 0.4132], ["N", 0.5, 0.5, 0.4132], ["N", 0.6667, 0.8333, 0.4132], ["N", 0.5, 0.0, 0.4132], ["N", 0.6667, 0.3333, 0.4132], ["N", 0.8333, 0.6667, 0.4132], ["N", 0.8333, 0.1667, 0.4132], ["Ga", 0.0, 0.5, 0.372], ["Ga", 0.1667, 0.8333, 0.372], ["Ga", 0.0, 0.0, 0.372], ["Ga", 0.1667, 0.3333, 0.372], ["Ga", 0.3333, 0.6667, 0.372], ["Ga", 0.3333, 0.1667, 0.372], ["Ga", 0.5, 0.5, 0.372], ["Ga", 0.6667, 0.8333, 0.372], ["Ga", 0.5, 0.0, 0.372], ["Ga", 0.6667, 0.3333, 0.372], ["Ga", 0.8333, 0.6667, 0.372], ["Ga", 0.8333, 0.1667, 0.372], ["N", 0.1667, 0.6667, 0.3585], ["N", 0.3333, 1.0, 0.3585], ["N", 0.1667, 0.1667, 0.3585], ["N", 0.3333, 0.5, 0.3585], ["N", 0.5, 0.8333, 0.3585], ["N", 0.5, 0.3333, 0.3585], ["N", 0.6667, 0.6667, 0.3585], ["N", 0.8333, 1.0, 0.3585], ["N", 0.6667, 0.1667, 0.3585], ["N", 0.8333, 0.5, 0.3585], ["N", 0.0, 0.8333, 0.3585], ["N", 1.0, 0.3333, 0.3585], ["H", 0.3333, 1.0, 0.3371], ["H", 0.1667, 0.1667, 0.3371], ["H", 0.3333, 0.5, 0.3371], ["H", 0.5, 0.8333, 0.3371], ["H", 0.6667, 0.6667, 0.3371], ["H", 0.6667, 0.1667, 0.3371], ["H", 0.8333, 0.5, 0.3371], ["H", 0.0, 0.8333, 0.3371], ["H", 1.0, 0.3333, 0.3371], ["Ga", 0.9992, 0.4989, 0.9992], ["Ga", 0.165, 0.8328, 0.9989], ["Ga", 0.0034, 0.007, 0.9984], ["Ga", 0.1641, 0.3348, 0.9982], ["Ga", 0.3421, 0.6653, 0.9997], ["Ga", 0.3306, 0.1669, 0.9986], ["Ga", 0.5086, 0.4951, 0.0008], ["Ga", 0.6704, 0.8316, 0.998], ["Ga", 0.4976, 0.001, 0.0002], ["Ga", 0.6646, 0.3298, 0.0094], ["Ga", 0.8378, 0.6738, 0.0007], ["Ga", 0.8318, 0.1633, 0.9985], ["N", 0.17, 0.666, 0.0121], ["N", 0.3304, 0.9998, 0.0131], ["N", 0.168, 0.1712, 0.0131], ["N", 0.3382, 0.4965, 0.0127], ["N", 0.5044, 0.836, 0.0128], ["N", 0.4962, 0.3259, 0.0154], ["N", 0.669, 0.6674, 0.014], ["N", 0.8339, 0.9993, 0.0128], ["N", 0.6671, 0.1639, 0.0144], ["N", 0.833, 0.5008, 0.0136], ["N", 0.0043, 0.8397, 0.0134], ["N", 0.9967, 0.3323, 0.0131], ["Ga", 0.1678, 0.6673, 0.0538], ["Ga", 0.3324, 0.0001, 0.0541], ["Ga", 0.1664, 0.1673, 0.0539], ["Ga", 0.3331, 0.4988, 0.054], ["Ga", 0.5011, 0.8334, 0.054], ["Ga", 0.4966, 0.3321, 0.0561], ["Ga", 0.667, 0.6677, 0.0546], ["Ga", 0.8336, 0.9994, 0.0538], ["Ga", 0.6671, 0.1636, 0.0557], ["Ga", 0.8358, 0.5026, 0.0555], ["Ga", 0.0016, 0.8357, 0.0543], ["Ga", 0.9997, 0.3328, 0.054], ["N", 0.0, 0.5, 0.0682], ["N", 0.1667, 0.8333, 0.0682], ["N", 0.0, 0.0, 0.0682], ["N", 0.1667, 0.3333, 0.0682], ["N", 0.3333, 0.6667, 0.0682], ["N", 0.3333, 0.1667, 0.0682], ["N", 0.5, 0.5, 0.0682], ["N", 0.6667, 0.8333, 0.0682], ["N", 0.5, 0.0, 0.0682], ["N", 0.6667, 0.3333, 0.0682], ["N", 0.8333, 0.6667, 0.0682], ["N", 0.8333, 0.1667, 0.0682], ["Ga", 0.0, 0.5, 0.1094], ["Ga", 0.1667, 0.8333, 0.1094], ["Ga", 0.0, 0.0, 0.1094], ["Ga", 0.1667, 0.3333, 0.1094], ["Ga", 0.3333, 0.6667, 0.1094], ["Ga", 0.3333, 0.1667, 0.1094], ["Ga", 0.5, 0.5, 0.1094], ["Ga", 0.6667, 0.8333, 0.1094], ["Ga", 0.5, 0.0, 0.1094], ["Ga", 0.6667, 0.3333, 0.1094], ["Ga", 0.8333, 0.6667, 0.1094], ["Ga", 0.8333, 0.1667, 0.1094], ["N", 0.1667, 0.6667, 0.1228], ["N", 0.3333, 1.0, 0.1228], ["N", 0.1667, 0.1667, 0.1228], ["N", 0.3333, 0.5, 0.1228], ["N", 0.5, 0.8333, 0.1228], ["N", 0.5, 0.3333, 0.1228], ["N", 0.6667, 0.6667, 0.1228], ["N", 0.8333, 1.0, 0.1228], ["N", 0.6667, 0.1667, 0.1228], ["N", 0.8333, 0.5, 0.1228], ["N", 0.0, 0.8333, 0.1228], ["N", 1.0, 0.3333, 0.1228], ["Ga", 0.1667, 0.6667, 0.1641], ["Ga", 0.3333, 1.0, 0.1641], ["Ga", 0.1667, 0.1667, 0.1641], ["Ga", 0.3333, 0.5, 0.1641], ["Ga", 0.5, 0.8333, 0.1641], ["Ga", 0.5, 0.3333, 0.1641], ["Ga", 0.6667, 0.6667, 0.1641], ["Ga", 0.8333, 1.0, 0.1641], ["Ga", 0.6667, 0.1667, 0.1641], ["Ga", 0.8333, 0.5, 0.1641], ["Ga", 0.0, 0.8333, 0.1641], ["Ga", 1.0, 0.3333, 0.1641], ["N", 0.0, 0.5, 0.1775], ["N", 0.1667, 0.8333, 0.1775], ["N", 0.0, 0.0, 0.1775], ["N", 0.1667, 0.3333, 0.1775], ["N", 0.3333, 0.6667, 0.1775], ["N", 0.3333, 0.1667, 0.1775], ["N", 0.5, 0.5, 0.1775], ["N", 0.6667, 0.8333, 0.1775], ["N", 0.5, 0.0, 0.1775], ["N", 0.6667, 0.3333, 0.1775], ["N", 0.8333, 0.6667, 0.1775], ["N", 0.8333, 0.1667, 0.1775], ["Ga", 0.0, 0.5, 0.2187], ["Ga", 0.1667, 0.8333, 0.2187], ["Ga", 0.0, 0.0, 0.2187], ["Ga", 0.1667, 0.3333, 0.2187], ["Ga", 0.3333, 0.6667, 0.2187], ["Ga", 0.3333, 0.1667, 0.2187], ["Ga", 0.5, 0.5, 0.2187], ["Ga", 0.6667, 0.8333, 0.2187], ["Ga", 0.5, 0.0, 0.2187], ["Ga", 0.6667, 0.3333, 0.2187], ["Ga", 0.8333, 0.6667, 0.2187], ["Ga", 0.8333, 0.1667, 0.2187], ["N", 0.1667, 0.6667, 0.2322], ["N", 0.3333, 1.0, 0.2322], ["N", 0.1667, 0.1667, 0.2322], ["N", 0.3333, 0.5, 0.2322], ["N", 0.5, 0.8333, 0.2322], ["N", 0.5, 0.3333, 0.2322], ["N", 0.6667, 0.6667, 0.2322], ["N", 0.8333, 1.0, 0.2322], ["N", 0.6667, 0.1667, 0.2322], ["N", 0.8333, 0.5, 0.2322], ["N", 0.0, 0.8333, 0.2322], ["N", 1.0, 0.3333, 0.2322], ["H", 0.3333, 1.0, 0.2537], ["H", 0.1667, 0.1667, 0.2537], ["H", 0.3333, 0.5, 0.2537], ["H", 0.5, 0.8333, 0.2537], ["H", 0.6667, 0.6667, 0.2537], ["H", 0.6667, 0.1667, 0.2537], ["H", 0.8333, 0.5, 0.2537], ["H", 0.0, 0.8333, 0.2537], ["H", 1.0, 0.3333, 0.2537], ["O", 0.5864, 0.5368, 0.8464], ["O", 0.3066, 0.8735, 0.8485], ["Y", 0.1887, 0.375, 0.6752], ["O", 0.3564, 0.845, 0.9142], ["Y", 0.2723, 0.1718, 0.7248], ["O", 0.0944, 0.4863, 0.7878], ["O", 0.5589, 0.4752, 0.9647], ["O", 0.7121, 0.1411, 0.6802], ["O", 0.4122, 0.8444, 0.6793], ["O", 0.627, 0.0396, 0.8797], ["O", 0.1687, 0.0151, 0.9075], ["Y", 0.4813, 0.0539, 0.6656], ["O", 0.6556, 0.4963, 0.6727], ["O", 0.8879, 0.8897, 0.8791], ["Y", 0.6821, 0.7041, 0.8763], ["Y", 0.1942, 0.4251, 0.8775], ["O", 0.6877, 0.7949, 0.683], ["Y", 0.2701, 0.2038, 0.7999], ["O", 0.1597, 0.8458, 0.632], ["Y", 0.7552, 0.543, 0.8244], ["O", 0.9788, 0.8096, 0.6781], ["O", 0.7788, 0.9787, 0.7374], ["La", 0.9255, 0.2204, 0.7225], ["O", 0.3386, 0.136, 0.6307], ["O", 0.7017, 0.4146, 0.7861], ["O", 0.6369, 0.3082, 0.6307], ["Y", 0.5075, 0.819, 0.7184], ["O", 0.6247, 0.8274, 0.8461], ["O", 0.3043, 0.7243, 0.7391], ["Y", 0.7436, 0.4835, 0.9429], ["O", 0.835, 0.7137, 0.7441], ["La", 0.8297, 0.0525, 0.8585], ["Y", 0.1968, 0.6626, 0.939], ["Y", 0.9802, 0.8544, 0.7795], ["O", 0.3796, 0.4421, 0.7911], ["O", 0.986, 0.5021, 0.9605], ["Y", 0.694, 0.0137, 0.7769], ["Y", 0.2761, 0.5328, 0.7597], ["O", 0.3296, 0.6089, 0.8508], ["Y", 0.9118, 0.4656, 0.8739], ["O", 0.3029, 0.0488, 0.6907], ["Y", 0.1787, 0.6497, 0.8219], ["O", 0.5114, 0.6353, 0.7404], ["O", 0.7979, 0.2307, 0.7618], ["Y", 0.5803, 0.2233, 0.7592], ["O", 0.0142, 0.0289, 0.9598], ["O", 0.3471, 0.3143, 0.6848], ["O", 0.2823, 0.647, 0.6289], ["La", 0.531, 0.1332, 0.8417], ["O", 0.9668, 0.5353, 0.6308], ["O", 0.5543, 0.752, 0.9041], ["O", 0.1295, 0.7936, 0.7939], ["Y", 0.889, 0.3374, 0.8038], ["Y", 0.6426, 0.5615, 0.7628], ["La", 0.6213, 0.9632, 0.933], ["O", 0.3467, 0.1211, 0.7668], ["O", 0.8598, 0.2049, 0.6287], ["Y", 0.4969, 0.5916, 0.9363], ["O", 0.3271, 0.175, 0.9601], ["O", 0.3611, 0.6558, 0.9611], ["O", 0.8005, 0.3684, 0.9133], ["Y", 0.9545, 0.3205, 0.9341], ["O", 0.5312, 0.9977, 0.7443], ["O", 0.6714, 0.8152, 0.9593], ["Y", 0.8241, 0.3437, 0.6559], ["O", 0.3365, 0.1551, 0.8379], ["Y", 0.1426, 0.0161, 0.658], ["O", 0.6913, 0.8408, 0.6273], ["Y", 0.5154, 0.5142, 0.7029], ["O", 0.8259, 0.1226, 0.8139], ["O", 0.5301, 0.5567, 0.6269], ["O", 0.0342, 0.4153, 0.8456], ["Y", 0.189, 0.2141, 0.931], ["La", 0.7891, 0.6988, 0.6492], ["Y", 0.3361, 0.8837, 0.771], ["O", 0.0674, 0.0211, 0.8136], ["O", 0.8681, 0.6805, 0.9631], ["La", 0.1513, 0.6876, 0.6642], ["O", 0.5208, 0.3631, 0.7348], ["La", 0.9339, 0.8538, 0.9297], ["O", 0.0689, 0.0018, 0.7436], ["Y", 0.4929, 0.6361, 0.8188], ["O", 0.3769, 0.7277, 0.7952], ["O", 0.169, 0.8302, 0.9594], ["Y", 0.4429, 0.8183, 0.8728], ["Y", 0.4846, 0.7365, 0.6491], ["O", 0.0245, 0.2249, 0.8998], ["O", 0.1027, 0.5213, 0.9032], ["O", 0.1384, 0.3374, 0.9601], ["Y", 0.8159, 0.0288, 0.6551], ["O", 0.333, 0.4194, 0.9106], ["O", 0.7524, 0.3488, 0.8411], ["Y", 0.8895, 0.8799, 0.7146], ["O", 0.8034, 0.1527, 0.9603], ["O", 0.0121, 0.4166, 0.6836], ["La", 0.1304, 0.9339, 0.8532], ["O", 0.999, 0.1023, 0.6853], ["O", 0.2231, 0.3279, 0.6318], ["Y", 0.4631, 0.3533, 0.645], ["O", 0.9701, 0.9825, 0.6297], ["O", 0.9606, 0.6528, 0.8486], ["O", 0.5403, 0.0703, 0.7973], ["O", 0.497, 0.0224, 0.9621], ["O", 0.3755, 0.578, 0.6828], ["O", 0.5195, 0.9638, 0.6292], ["Y", 0.3225, 0.0035, 0.9354], ["O", 0.7152, 0.6126, 0.9142], ["O", 0.7369, 0.7025, 0.799], ["O", 0.1746, 0.3347, 0.7293]]}, "definitions": "The barrier for holes is the channel's valence edge less the insulator's, and that for electrons is the insulator's conduction edge less the channel's. By our own rule, the glass's valence edge passes over one filled level for every 20 anions, which in oxides usually puts it 0.2 to 0.7 eV under the highest, and with nitrogen can put it further. Its conduction edge passes over up to as many empty levels that are spread over fewer than ten atoms.", "run_times": ["r²SCAN and HSE06 on the channel's crystal (4 atoms): 11 s on 16 vCPUs (Intel Xeon).", "melt, quench and vibrations of the glass with PET-MAD, 6 runs (100 atoms): 1,432 to 2,539 s each on 4 vCPUs (AMD EPYC).", "r²SCAN relaxation of the glass in the DFT code, 6 runs (100 atoms): 116 to 353 s each on 16 vCPUs (AMD EPYC, Intel Xeon).", "levels of the glass in the DFT code, once with HSE06 and twice with dielectric-dependent PBE0, 6 runs (100 atoms): 245 to 661 s each on 16 vCPUs (AMD EPYC, Intel Xeon).", "melt and quench of the insulator on the channel with PET-MAD, 10 runs (277 atoms): 1,016 to 1,407 s each on 16 vCPUs (AMD EPYC, Intel Xeon).", "r²SCAN relaxation of the stack in the DFT code, 10 runs (367 atoms): 399 to 888 s each on 16 vCPUs (AMD EPYC, Intel Xeon)."]}